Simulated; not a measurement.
{"formula": "K4Pu3HfS8", "space_group": "R-3m", "property": "Bader charges", "method": {"name": "r²SCAN+rVV10, with Bader's analysis of the density", "program": "our DFT code", "known_error": "In our tests on over 100 crystals, our DFT code's and VASP's mean charges of an element differed by 0.01 e in the median, and by about 0.3 e at most, in perchlorates, where our DFT code's match a calculation with all the electrons."}, "notes": ["A Bader charge is not an oxidation state: in a salt it's usually smaller, and in an alloy it also counts how the atoms share the space.", "Our own script averages the atoms' charges, and gives any maximum of the density on a bond between two like atoms of a non-metal or metalloid to those atoms.", "Electrons between the atoms, as in an electride, count as an atom's unless the density has a maximum there.", "The values leave out spin–orbit coupling.", "The remaining notes are on the crystal's structure and ground state.", "A partly filled 5f shell has several states in r²SCAN, and a calculation can end in one that is up to 0.1 eV per atom above the lowest, with another gap and another ranking of the magnetic orders. In our tests, r²SCAN's volumes for metals with moments on plutonium ran from 6% too small to 10% too large.", "The ground state's moments on plutonium are the spins alone, without the orbital moments that spin–orbit coupling brings. The real moments on plutonium, and their order, may be quite different, and in many such metals they vanish.", "DFT can miss strong correlation in the 5f bands of plutonium, so the real states at the Fermi level may be quite different.", "r²SCAN+rVV10 can give a metal moments that are too large, or that the real one lacks, and can choose the wrong order."], "caution": "The crystal's structure or ground state is in some doubt; see the notes after the results.", "structure": {"cell": {"a": 8.098, "c": 21.704}, "sites": [["K", "3a", 0, 0, 0], ["K", "9e", 0.5, 0, 0], ["Pu", "9d", 0.5, 0, 0.5], ["Hf", "3b", 0, 0, 0.5], ["S", "6c", 0, 0, 0.2375], ["S", "18h", 0.1542, 0.8458, 0.5667]], "relaxed_in": "r²SCAN+rVV10", "starting_structure": "a calculated one from the Alexandria database"}, "values": {"mean_charges_e": {"K": 0.8, "Pu": 1.72, "Hf": 2.23, "S": -1.32}, "mean_basin_volumes_Å3": {"K": 20.8, "Pu": 21.1, "Hf": 13.0, "S": 31.4}}, "ground_state": {"method": "r²SCAN+rVV10", "program": "our DFT code", "energy_above_hull_meV_per_atom": 9, "magnetic_order": "ferromagnetic", "kind_of_order_is_decided_in_this_method": false}, "notes_on_the_results": {"notes": ["The remaining notes are on the crystal's structure and ground state.", "The magnetic order is undecided, since the lowest states are too close to rank with confidence.", "Spin–orbit coupling takes the ground state's density of states at the Fermi level from 0.52 to 0.78 per eV per atom. So large a change may come from a sharp peak, and is then unreliable."]}, "run_times": {"this_property": ["Our DFT code, r²SCAN+rVV10 single point with Bader charges (16 atoms, 784 k-points, spin-polarised): 4.8 min on 16 vCPUs (Intel Xeon)."]}}